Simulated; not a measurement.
{"formula": "Ba2Zr7O16", "space_group": "R-3", "property": "orbital make-up of the electronic states", "method": {"name": "r²SCAN, with Löwdin's projections of the states", "program": "our DFT code", "known_error": "In our tests on 61 crystals, our DFT code and VASP agreed within 0.05 eV on a centre and 1 point on a share nine times in ten, but another choice of orbitals often changes a share by 10 to 60% of itself, and typically moves a centre by 0.1 eV, or by 0.3 for an early metal's d and 0.7 for a metal's p."}, "notes": ["Our DFT code projects the states on free atoms' orbitals, made orthogonal by Löwdin's method, and our own script averages over energy, so counts and shares are approximate.", "A shell's centre is the mean energy of the middle 80% of its filled states, over all its element's atoms, and its marks are the means around their 10% and 90% points. Its count includes its share of the bonds, so a formally empty shell has one too.", "What a shell has below the lowest energy that is counted, as in the 2s bands of N, O and F, is left out, so its count can be short.", "Energies are from the valence-band top, and states are counted down to −12 eV, or −17 for Ba 5p. A shell may have gaps between its marks, so its centre is a mean and needn't be a level. Weight in a distant band can pull a mark far out, and the centre too.", "The shares of the highest filled and the lowest empty state are means over any states that are degenerate with them. Those within 0.3 eV can differ, since a flatter band nearby can outweigh that state.", "The rest of the states lies in shells that aren't named, such as most elements' outer s, or in no orbital, as between the atoms. Most metals' empty p shells aren't projected on, so their neighbours' counts and shares take in part of that weight.", "The empty d shell of Ba is projected on for the shares, and not for the counts.", "The d shell of Ba is wide enough to take in part of the neighbours' states, so its weight in the filled states can be too high.", "These states are calculated without spin–orbit coupling, which would split Ba 5p.", "The remaining notes are on the crystal's structure and ground state.", "The gap in r²SCAN is typically 20 to 30% too narrow, by our tests."], "structure": {"cell": {"a": 6.479, "c": 27.197}, "sites": [["Ba", "6c", 0, 0, 0.3337], ["Zr", "3a", 0, 0, 0], ["Zr", "18f", 0.0021, 0.3689, 0.8837], ["O", "6c", 0, 0, 0.2342], ["O", "6c", 0, 0, 0.4315], ["O", "18f", 0.0054, 0.2693, 0.9551], ["O", "18f", 0.0132, 0.2889, 0.1374]], "relaxed_in": "r²SCAN", "starting_structure": "a calculated one from the Materials Project"}, "values": {"filled_shells": {"Ba 5p": {"electrons_per_atom": 5.9, "centre_eV": -9.86, "lower_mark_eV": -10.2, "upper_mark_eV": -7.8}, "Zr 4d": {"electrons_per_atom": 1.7, "centre_eV": -2.87, "lower_mark_eV": -4.2, "upper_mark_eV": -1.1}, "O 2p": {"electrons_per_atom": 5.0, "centre_eV": -1.87, "lower_mark_eV": -3.8, "upper_mark_eV": -0.4}}, "shares_within_0.3_eV_of_the_valence_band_top_percent": {"O 2p": 94, "Zr 4d": 2, "Ba 5d": 1, "the rest": 3}, "shares_within_0.3_eV_of_the_conduction_band_bottom_percent": {"Zr 4d": 70, "Ba 5d": 18, "O 2p": 8, "the rest": 4}, "shares_of_the_highest_filled_state_percent": {"O 2p": 96, "Zr 4d": 2, "the rest": 2}, "shares_of_the_lowest_empty_state_percent": {"Zr 4d": 60, "Ba 5d": 27, "O 2p": 8, "the rest": 5}}, "ground_state": {"method": "r²SCAN", "program": "our DFT code", "energy_above_hull_meV_per_atom": 34, "magnetic_order": "none"}, "notes_on_the_results": {"notes": ["The highest energy at which Ba 5p holds most of the states is −9.55 eV, and the next band begins 4.85 eV above that."]}, "run_times": {"this_property": ["Our DFT code, r²SCAN single point with density of states, 2 runs (25 atoms, 5×5×5 k-mesh, 10×10×10 k-mesh for the density of states): 39 to 50 s each on 16 vCPUs (AMD EPYC).", "Of these, the runs added for the analysis of the shells (methods run: r²SCAN) used 10 vCPU-minutes.", "Of these, the runs added for the analysis of the band edges (methods run: r²SCAN) used 13 vCPU-minutes.", "A calculation may also rest on runs that weren't added for it."]}}